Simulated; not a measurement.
{"formula": "C13H16Br2Zr", "space_group": "P-1", "property": "band gap", "method": {"name": "HSE06, without phonons or spin–orbit coupling, but for the values that name the coupling", "program": "dft", "known_error": ""}, "notes": ["HSE06's band edges were sought on its k-mesh, at points where the ground state's bands lie at or near their edges, and where its own levels pointed to a narrower gap. So a place that symmetry doesn't fix is usually taken from those bands, and is only rough.", "Coordinates of k are in the reciprocal axes of the conventional cell."], "structure": {"cell": {"a": 6.787, "b": 9.368, "c": 11.501, "alpha": 91.32, "beta": 104.32, "gamma": 103.94}, "sites": [["Zr", "2i", 0.1466, 0.1974, 0.2472], ["C", "2i", 0.0766, 0.9521, 0.3353], ["C", "2i", 0.1334, 0.9267, 0.2277], ["C", "2i", 0.1478, 0.3831, 0.0862], ["C", "2i", 0.1723, 0.4834, 0.1809], ["C", "2i", 0.2542, 0.0445, 0.4176], ["C", "2i", 0.3028, 0.303, 0.0859], ["C", "2i", 0.3441, 0.0057, 0.2424], ["C", "2i", 0.3831, 0.6297, 0.379], ["C", "2i", 0.3892, 0.5512, 0.2629], ["C", "2i", 0.4193, 0.0794, 0.3605], ["C", "2i", 0.4747, 0.3265, 0.1892], ["C", "2i", 0.4809, 0.3382, 0.8038], ["C", "2i", 0.485, 0.421, 0.2863], ["H", "2i", 0, 0.3523, 0.0175], ["H", "2i", 0.0322, 0.8622, 0.1467], ["H", "2i", 0.0764, 0.0899, 0.6491], ["H", "2i", 0.0419, 0.5285, 0.188], ["H", "2i", 0.2617, 0.0845, 0.5076], ["H", "2i", 0.2828, 0.558, 0.426], ["H", "2i", 0.2896, 0.2268, 0.0106], ["H", "2i", 0.3201, 0.2968, 0.7471], ["H", "2i", 0.3234, 0.7275, 0.3599], ["H", "2i", 0.3965, 0.575, 0.6299], ["H", "2i", 0.4327, 0.0091, 0.176], ["H", "2i", 0.4157, 0.7421, 0.8028], ["H", "2i", 0.4243, 0.8515, 0.6004], ["H", "2i", 0.4507, 0.7556, 0.1752], ["H", "2i", 0.4579, 0.3352, 0.5614], ["H", "2i", 0.4743, 0.3912, 0.8877], ["Br", "2i", 0.0074, 0.6988, 0.5916], ["Br", "2i", 0.2142, 0.9124, 0.9145]], "relaxed_in": "r²SCAN+rVV10", "starting_structure": "a measured one from the Crystallography Open Database"}, "values": {"band_gap_eV": 2.87, "gap_type": "indirect", "valence_top_at": "zone-boundary point k = (0, 0, 0.5)", "conduction_bottom_at": "zone-boundary point k = (0.5, 0, 0)", "least_direct_gap_eV": 2.95, "least_direct_gap_at": "near k = (0.09, 0.11, −0.55)", "band_gap_with_spin_orbit_eV": 2.87}, "ground_state": {"method": "r²SCAN+rVV10", "program": "dft", "energy_above_hull_meV_per_atom": 127, "band_gap_eV": 2.14, "magnetic_order": "none"}, "notes_on_the_results": {"notes": ["Spin–orbit coupling doesn't change the gap in r²SCAN on this structure, and so is taken not to change HSE06's."]}, "run_times": {"this_property": ["HSE06 single point with band energies (64 atoms, 18 k-points, bands at 7 k-points): 27 s on 32 vCPUs (AMD EPYC).", "r²SCAN single point, 2 runs (64 atoms): 15 s (18 k-points) and 16 s (72 k-points) on 16 vCPUs.", "r²SCAN single point with band energies, 3 runs (64 atoms, 18 k-points): from 12 s (bands at 45 k-points) to 16 s (bands at 46 k-points) on 16 vCPUs (AMD EPYC), summing to 44 s.", "r²SCAN+SOC single point with band energies (64 atoms, 18 k-points, with a search for the band edges over many further k-points): 29 s on 16 vCPUs (AMD EPYC).", "Together these used 42 vCPU-minutes.", "Of these, the runs added for a study of the band edges with spin–orbit coupling (methods run: r²SCAN, r²SCAN+SOC) used 28 vCPU-minutes.", "A calculation may also rest on runs that weren't added for it."]}}